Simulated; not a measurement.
{"formula": "YBiO4", "space_group": "I4_1/a", "property": "dielectric response", "method": {"name": "r²SCAN perturbation theory, at 0 K", "program": "dft", "known_error": "In our tests of r²SCAN on salts of Pb or Bi, without spin–orbit coupling, no electronic permittivity under 10 was compared with a measurement."}, "notes": ["The indices and the reflectance, at normal incidence, hold well below the gap and above the vibrations, and the polarisability is by Clausius and Mossotti's relation. A single permittivity is a mean over directions, and the single index and the reflectance follow from the mean electronic permittivity. The principal indices are listed lowest first, and the birefringence is their spread.", "Tensors have x along a and y in the plane of a and b, and a Born tensor is that of the atom at its site's listed position, with a row for each direction of the field.", "The listed frequencies are harmonic, at Γ and transverse, with each degenerate set given once, and a negative one is imaginary. Stability away from Γ wasn't calculated.", "The remaining notes are on the crystal's structure and ground state.", "The gap in r²SCAN is typically 20 to 30% too narrow, by our tests."], "caution": "Some of these results are doubtful; see the notes after them.", "values": {"static_permittivity": null, "electronic_permittivity": 5.44, "ionic_permittivity": null, "refractive_index": 2.33, "principal_refractive_indices": [2.273, 2.361, 2.361], "birefringence": 0.088, "reflectance_below_the_gap": 0.16, "electronic_polarisability_Å3_per_formula_unit": 11.3, "static_permittivity_tensor": null, "electronic_permittivity_tensor": [[5.57, 0, 0], [0, 5.57, 0], [0, 0, 5.16]], "born_charges_e": [{"site": "Y", "mean": 4.14, "tensor": [[4.34, 0.31, 0], [-0.31, 4.34, 0], [0, 0, 3.74]]}, {"site": "Bi", "mean": 4.82, "tensor": [[4.61, -0.41, 0], [0.41, 4.61, 0], [0, 0, 5.25]]}, {"site": "O", "mean": -2.24, "tensor": [[-2.21, -0.32, 0.03], [-0.37, -2.26, 0.12], [0.02, 0.31, -2.25]]}], "infrared_active_frequencies_cm-1": [-16, 83, 202, 212, 356, 390, 566, 589], "permittivity_that_each_adds": null, "other_optical_frequencies_cm-1": [74, 112, 191, 217, 226, 230, 291, 299, 314, 401, 441, 513, 609, 613, 622, 634], "highest_polar_longitudinal_frequency_cm-1": 651}, "structure": {"origin_choice": 2, "cell": {"a": 5.327, "c": 11.164}, "sites": [["Y", "4a", 0, 0.25, 0.125], ["Bi", "4b", 0, 0.25, 0.625], ["O", "16f", 0.1994, 0.0063, 0.2799]], "relaxed_in": "r²SCAN", "starting_structure": "a calculated one from the Alexandria database"}, "ground_state": {"method": "r²SCAN", "program": "dft", "energy_above_hull_meV_per_atom": 8, "magnetic_order": "none"}, "notes_on_the_results": {"notes": ["The static permittivity is too unsure to count as a result. A polar vibration, at 16i cm⁻¹, is too near zero to tell whether the crystal would distort, since for such a vibration a real frequency under 26 cm⁻¹ can't be told from an imaginary one. From the electrons and the real vibrations alone, the static permittivity would be 46.1 in the plane of a and b and 14.0 along c, with a mean of 35.4. That leaves out a polar vibration that came out imaginary or at zero, so a real crystal's value may be far higher for a field along that vibration's dipole.", "The lowest optical vibration's kinetic energy is 49% O, 30% Bi and 21% Y, and the highest one's 96% O.", "With so narrow a gap the electronic permittivity can be far off.", "The structure's symmetry forbids piezoelectricity.", "The remaining notes are on the crystal's structure and ground state.", "The crystal lies 8 meV per atom above another structure of this formula, one built by analogy with a form of YTaO₄, in space group P2/c."]}, "run_times": {"this_property": ["r²SCAN DFPT Γ-point phonons, permittivity and Born charges with their ground state (12 atoms, 5×5×5 k-mesh, further k-points of its own for the field's response): 63 s on 16 vCPUs (Intel Xeon).", "r²SCAN DFPT Γ-point phonons with their ground state (12 atoms, 432 k-points): 93 s on 16 vCPUs (Intel Xeon).", "Together these used 42 vCPU-minutes."]}}